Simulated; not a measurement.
{"series": "Fluorite oxides with 1 Sr on cation sites, 1 anion vacancy and 1 uncompensated anion vacancy, in a cell of 32 formula units, stress-free", "what_changes": "the host", "about": "These values are gathered from the members' own records, and the series may have further members that aren't given here. A pair of members is compared in the methods that have both. The methods disagree on it if two put it in opposite orders, each by more than any stated margin, and it's otherwise too close to tell if one is within that margin. Signs are counted likewise. A percentage is null where the mean size is within the margin. Agreement between methods doesn't show that they're right.", "quantities": [{"quantity": "the monoclinic (P2₁/c) phase's energy over the polar phase's, in meV per formula unit", "methods_and_checks": ["DFT, from structures that the learned potential PET-MAD proposed. Each semilocal functional has its own relaxations, and any other method is a single point on those of r²SCAN+rVV10. The nearest checks against measurements follow, for r²SCAN+rVV10. The tetragonal phase's energy over the monoclinic's at 0 K, against the heats of that change in hot HfO2 and ZrO2: 28% too high on 2 values (mark 30%); the change is 98% off. This missed our marks. Whether the dopants with which one lab found a high remanent polarisation (Y, La, Sr, Ba, Nd, Sm and Er) favour polar over monoclinic HfO2, at 6.25%, more than those with a low one (Al, Ga, In, Mg, Co and Ni): 42 of 42 pairs go the right way. This met our marks. The order within either group wasn't tested. Which way HfO2's phases move with more Y, Sr, Ba, Mg or Ce, against experiment: 5 of 6 go the right way. This met our marks. The wrong one is Mg's."], "members": [{"member": "Hf0.5Zr0.5O2", "r²SCAN+rVV10": -22.3, "r²SCAN": -37.4, "PBEsol": -37.8, "LDA": -25.1, "HSE06": -46.9}, {"member": "HfO2", "r²SCAN+rVV10": -27.6, "r²SCAN": -43.9, "PBEsol": -42.3, "LDA": -31.1, "HSE06": -51.5}, {"member": "ZrO2", "r²SCAN+rVV10": -18.9, "r²SCAN": -33.9, "PBEsol": -35.4, "LDA": -22.3, "HSE06": -45.1}], "agreement": {"margin": 2.0, "all methods": {"on_each_member's_sign": {"agree": 3, "disagree": 0}, "on_each_pair's_order": {"agree": 2, "disagree": 0, "too_close_to_tell": 1}}, "r²SCAN against r²SCAN+rVV10": {"on_each_member's_sign": {"agree": 3, "disagree": 0}, "on_each_pair's_order": {"agree": 3, "disagree": 0}, "mean_difference": -15.5, "mean_absolute_difference_as_percent_of_the_mean_size": 67.4, "mean_absolute_difference_in_changes_between_members_as_percent_of_their_mean_size": 14.9}, "PBEsol against r²SCAN+rVV10": {"on_each_member's_sign": {"agree": 3, "disagree": 0}, "on_each_pair's_order": {"agree": 3, "disagree": 0}, "mean_difference": -15.6, "mean_absolute_difference_as_percent_of_the_mean_size": 67.9, "mean_absolute_difference_in_changes_between_members_as_percent_of_their_mean_size": 20.7}, "LDA against r²SCAN+rVV10": {"on_each_member's_sign": {"agree": 3, "disagree": 0}, "on_each_pair's_order": {"agree": 3, "disagree": 0}, "mean_difference": -3.23, "mean_absolute_difference_as_percent_of_the_mean_size": 14.1, "mean_absolute_difference_in_changes_between_members_as_percent_of_their_mean_size": 8.0}, "HSE06 against r²SCAN+rVV10": {"on_each_member's_sign": {"agree": 3, "disagree": 0}, "on_each_pair's_order": {"agree": 2, "disagree": 0, "too_close_to_tell": 1}, "mean_difference": -24.9, "mean_absolute_difference_as_percent_of_the_mean_size": 108.6, "mean_absolute_difference_in_changes_between_members_as_percent_of_their_mean_size": 26.4}}}, {"quantity": "the tetragonal (P4₂/nmc) phase's energy over the polar phase's, in meV per formula unit", "methods_and_checks": ["DFT, from structures that the learned potential PET-MAD proposed. Each semilocal functional has its own relaxations, and any other method is a single point on those of r²SCAN+rVV10. The nearest checks against measurements follow, for r²SCAN+rVV10. The tetragonal phase's energy over the monoclinic's at 0 K, against the heats of that change in hot HfO2 and ZrO2: 28% too high on 2 values (mark 30%); the change is 98% off. This missed our marks. Whether the dopants with which one lab found a high remanent polarisation (Y, La, Sr, Ba, Nd, Sm and Er) favour polar over monoclinic HfO2, at 6.25%, more than those with a low one (Al, Ga, In, Mg, Co and Ni): 42 of 42 pairs go the right way. This met our marks. The order within either group wasn't tested. Which way HfO2's phases move with more Y, Sr, Ba, Mg or Ce, against experiment: 5 of 6 go the right way. This met our marks. The wrong one is Mg's."], "members": [{"member": "Hf0.5Zr0.5O2", "note": "Its own record lists a doubt. The cell that is listed as tetragonal is so only on average. It has distorted with the cell's own period, and only 39% of the Hf and Zr that could have eight bonds keep them. An undistorted tetragonal phase would lie higher.", "r²SCAN+rVV10": 21.6, "r²SCAN": 24.2, "PBEsol": 19.0, "LDA": 11.0, "HSE06": 22.2}, {"member": "HfO2", "note": "Its own record lists a doubt. The cell that is listed as tetragonal is so only on average. It has distorted with the cell's own period, and only 34% of the Hf and Zr that could have eight bonds keep them. An undistorted tetragonal phase would lie higher.", "r²SCAN+rVV10": 45.2, "r²SCAN": 45.9, "PBEsol": 41.0, "LDA": 36.4, "HSE06": 41.0}, {"member": "ZrO2", "r²SCAN+rVV10": 14.6, "r²SCAN": 18.1, "PBEsol": 14.1, "LDA": -0.8, "HSE06": 18.2}], "agreement": {"margin": 2.0, "all methods": {"on_each_member's_sign": {"agree": 2, "disagree": 0, "too_close_to_tell": 1}, "on_each_pair's_order": {"agree": 3, "disagree": 0}}, "r²SCAN against r²SCAN+rVV10": {"on_each_member's_sign": {"agree": 3, "disagree": 0}, "on_each_pair's_order": {"agree": 3, "disagree": 0}, "mean_difference": 2.27, "mean_absolute_difference_as_percent_of_the_mean_size": 8.4, "mean_absolute_difference_in_changes_between_members_as_percent_of_their_mean_size": 9.2}, "PBEsol against r²SCAN+rVV10": {"on_each_member's_sign": {"agree": 3, "disagree": 0}, "on_each_pair's_order": {"agree": 3, "disagree": 0}, "mean_difference": -2.43, "mean_absolute_difference_as_percent_of_the_mean_size": 9.0, "mean_absolute_difference_in_changes_between_members_as_percent_of_their_mean_size": 12.1}, "LDA against r²SCAN+rVV10": {"on_each_member's_sign": {"agree": 2, "disagree": 0, "too_close_to_tell": 1}, "on_each_pair's_order": {"agree": 3, "disagree": 0}, "mean_difference": -11.6, "mean_absolute_difference_as_percent_of_the_mean_size": 42.8, "mean_absolute_difference_in_changes_between_members_as_percent_of_their_mean_size": 21.6}, "HSE06 against r²SCAN+rVV10": {"on_each_member's_sign": {"agree": 3, "disagree": 0}, "on_each_pair's_order": {"agree": 3, "disagree": 0}, "mean_difference": 0.0, "mean_absolute_difference_as_percent_of_the_mean_size": 10.3, "mean_absolute_difference_in_changes_between_members_as_percent_of_their_mean_size": 25.5}}}, {"quantity": "the polar phase's gap, in eV", "methods_and_checks": ["DFT, from structures that the learned potential PET-MAD proposed. Each semilocal functional has its own relaxations, and any other method is a single point on those of r²SCAN+rVV10. The gap counts a defect's level. The nearest checks against measurements follow. The HSE06 gap, against a film of Hf0.5Zr0.5O2: 6% too high on 1 value (mark 10%). This met our marks."], "members": [{"member": "Hf0.5Zr0.5O2", "r²SCAN+rVV10": 1.67, "r²SCAN": 1.67, "PBEsol": 1.33, "LDA": 1.26, "HSE06": 2.3}, {"member": "HfO2", "r²SCAN+rVV10": 1.96, "r²SCAN": 1.97, "PBEsol": 1.63, "LDA": 1.54, "HSE06": 2.62}, {"member": "ZrO2", "r²SCAN+rVV10": 1.69, "r²SCAN": 1.7, "PBEsol": 1.39, "LDA": 1.33, "HSE06": 2.34}], "agreement": {"margin": 0.03, "all methods": {"on_each_member's_sign": {"agree": 3, "disagree": 0}, "on_each_pair's_order": {"agree": 2, "disagree": 0, "too_close_to_tell": 1}}, "r²SCAN against r²SCAN+rVV10": {"on_each_member's_sign": {"agree": 3, "disagree": 0}, "on_each_pair's_order": {"agree": 2, "disagree": 0, "too_close_to_tell": 1}, "mean_difference": 0.00667, "mean_absolute_difference_as_percent_of_the_mean_size": 0.4, "mean_absolute_difference_in_changes_between_members_as_percent_of_their_mean_size": 3.4}, "PBEsol against r²SCAN+rVV10": {"on_each_member's_sign": {"agree": 3, "disagree": 0}, "on_each_pair's_order": {"agree": 2, "disagree": 0, "too_close_to_tell": 1}, "mean_difference": -0.323, "mean_absolute_difference_as_percent_of_the_mean_size": 18.2, "mean_absolute_difference_in_changes_between_members_as_percent_of_their_mean_size": 13.8}, "LDA against r²SCAN+rVV10": {"on_each_member's_sign": {"agree": 3, "disagree": 0}, "on_each_pair's_order": {"agree": 2, "disagree": 0, "too_close_to_tell": 1}, "mean_difference": -0.397, "mean_absolute_difference_as_percent_of_the_mean_size": 22.4, "mean_absolute_difference_in_changes_between_members_as_percent_of_their_mean_size": 20.7}, "HSE06 against r²SCAN+rVV10": {"on_each_member's_sign": {"agree": 3, "disagree": 0}, "on_each_pair's_order": {"agree": 2, "disagree": 0, "too_close_to_tell": 1}, "mean_difference": 0.647, "mean_absolute_difference_as_percent_of_the_mean_size": 36.5, "mean_absolute_difference_in_changes_between_members_as_percent_of_their_mean_size": 10.3}}}, {"quantity": "the barrier to uniform reversal by the tetragonal structure, in meV per formula unit", "methods_and_checks": ["DFT, from structures that the learned potential PET-MAD proposed. Each semilocal functional has its own relaxations, and any other method is a single point on those of r²SCAN+rVV10. A barrier is its top over the starting state, so it leaves out the larger climb from any lower structure on the way. Barriers have no measured values. The nearest checks against measurements follow, for r²SCAN+rVV10. The steepest slope of a uniform reversal's energy against its polarisation, on the route where it's least, against the coercive fields along c of (111) HfO2 films with Ce, Y or Zr: 7.7 times as large on 5 values (mark 50%). This missed our marks. Films switch by nuclei and moving walls."], "members": [{"member": "Hf0.5Zr0.5O2", "r²SCAN+rVV10": 55.9, "r²SCAN": 53.9, "PBEsol": 52.7, "LDA": 52.4, "HSE06": 51.1}, {"member": "HfO2", "r²SCAN+rVV10": 74.4, "r²SCAN": 69.6, "PBEsol": 68.8, "LDA": 73.1, "HSE06": 65.0}, {"member": "ZrO2", "r²SCAN+rVV10": 43.9, "r²SCAN": 43.6, "PBEsol": 41.8, "LDA": 40.6, "HSE06": 40.1}], "agreement": {"margin": 2.0, "all methods": {"on_each_member's_sign": {"agree": 3, "disagree": 0}, "on_each_pair's_order": {"agree": 3, "disagree": 0}}, "r²SCAN against r²SCAN+rVV10": {"on_each_member's_sign": {"agree": 3, "disagree": 0}, "on_each_pair's_order": {"agree": 3, "disagree": 0}, "mean_difference": -2.37, "mean_absolute_difference_as_percent_of_the_mean_size": 4.1, "mean_absolute_difference_in_changes_between_members_as_percent_of_their_mean_size": 14.8}, "PBEsol against r²SCAN+rVV10": {"on_each_member's_sign": {"agree": 3, "disagree": 0}, "on_each_pair's_order": {"agree": 3, "disagree": 0}, "mean_difference": -3.63, "mean_absolute_difference_as_percent_of_the_mean_size": 6.3, "mean_absolute_difference_in_changes_between_members_as_percent_of_their_mean_size": 11.5}, "LDA against r²SCAN+rVV10": {"on_each_member's_sign": {"agree": 3, "disagree": 0}, "on_each_pair's_order": {"agree": 3, "disagree": 0}, "mean_difference": -2.7, "mean_absolute_difference_as_percent_of_the_mean_size": 4.6, "mean_absolute_difference_in_changes_between_members_as_percent_of_their_mean_size": 7.2}, "HSE06 against r²SCAN+rVV10": {"on_each_member's_sign": {"agree": 3, "disagree": 0}, "on_each_pair's_order": {"agree": 3, "disagree": 0}, "mean_difference": -6.0, "mean_absolute_difference_as_percent_of_the_mean_size": 10.3, "mean_absolute_difference_in_changes_between_members_as_percent_of_their_mean_size": 18.4}}}, {"quantity": "the barrier to uniform reversal across the cation planes, in meV per formula unit", "methods_and_checks": ["DFT, from structures that the learned potential PET-MAD proposed. Each semilocal functional has its own relaxations, and any other method is a single point on those of r²SCAN+rVV10. A barrier is its top over the starting state, so it leaves out the larger climb from any lower structure on the way. Barriers have no measured values. The nearest checks against measurements follow, for r²SCAN+rVV10. The steepest slope of a uniform reversal's energy against its polarisation, on the route where it's least, against the coercive fields along c of (111) HfO2 films with Ce, Y or Zr: 7.7 times as large on 5 values (mark 50%). This missed our marks. Films switch by nuclei and moving walls."], "members": [{"member": "Hf0.5Zr0.5O2", "r²SCAN+rVV10": 142.5, "r²SCAN": 155.3, "PBEsol": 143.7, "LDA": 140.8, "HSE06": 172.2}, {"member": "HfO2", "r²SCAN+rVV10": 159.5, "r²SCAN": 172.6, "PBEsol": 158.3, "LDA": 153.3, "HSE06": 189.3}, {"member": "ZrO2", "r²SCAN+rVV10": 124.8, "r²SCAN": 137.7, "PBEsol": 127.8, "LDA": 123.1, "HSE06": 158.4}], "agreement": {"margin": 2.0, "all methods": {"on_each_member's_sign": {"agree": 3, "disagree": 0}, "on_each_pair's_order": {"agree": 3, "disagree": 0}}, "r²SCAN against r²SCAN+rVV10": {"on_each_member's_sign": {"agree": 3, "disagree": 0}, "on_each_pair's_order": {"agree": 3, "disagree": 0}, "mean_difference": 12.9, "mean_absolute_difference_as_percent_of_the_mean_size": 9.1, "mean_absolute_difference_in_changes_between_members_as_percent_of_their_mean_size": 0.9}, "PBEsol against r²SCAN+rVV10": {"on_each_member's_sign": {"agree": 3, "disagree": 0}, "on_each_pair's_order": {"agree": 3, "disagree": 0}, "mean_difference": 1.0, "mean_absolute_difference_as_percent_of_the_mean_size": 1.3, "mean_absolute_difference_in_changes_between_members_as_percent_of_their_mean_size": 12.1}, "LDA against r²SCAN+rVV10": {"on_each_member's_sign": {"agree": 3, "disagree": 0}, "on_each_pair's_order": {"agree": 3, "disagree": 0}, "mean_difference": -3.2, "mean_absolute_difference_as_percent_of_the_mean_size": 2.2, "mean_absolute_difference_in_changes_between_members_as_percent_of_their_mean_size": 13.0}, "HSE06 against r²SCAN+rVV10": {"on_each_member's_sign": {"agree": 3, "disagree": 0}, "on_each_pair's_order": {"agree": 3, "disagree": 0}, "mean_difference": 31.0, "mean_absolute_difference_as_percent_of_the_mean_size": 21.8, "mean_absolute_difference_in_changes_between_members_as_percent_of_their_mean_size": 11.2}}}, {"quantity": "the barrier on the lowest free path found, in meV per formula unit", "methods_and_checks": ["DFT, from structures that the learned potential PET-MAD proposed. Each semilocal functional has its own relaxations, and any other method is a single point on those of r²SCAN+rVV10. A barrier is its top over the starting state, so it leaves out the larger climb from any lower structure on the way. On a free path the rows of atoms needn't reverse in step, so its barrier depends on the cell's size. The main method is r²SCAN+rVV10. The other methods have only the saddle that is highest in the main one. Barriers have no measured values. The nearest checks against measurements follow, for r²SCAN+rVV10. The steepest slope of a uniform reversal's energy against its polarisation, on the route where it's least, against the coercive fields along c of (111) HfO2 films with Ce, Y or Zr: 7.7 times as large on 5 values (mark 50%). This missed our marks. Films switch by nuclei and moving walls."], "members": [{"member": "Hf0.5Zr0.5O2", "note": "No value, for a reason that its own record gives."}, {"member": "HfO2", "note": "Its own record lists a doubt. ", "r²SCAN+rVV10": 54.8, "r²SCAN": 59.0, "PBEsol": 53.6, "LDA": 53.1, "HSE06": 64.9}, {"member": "ZrO2", "note": "Its own record lists a doubt. r²SCAN+rVV10 found no saddle near the free path's top, which was only relaxed across PET-MAD's path, and wasn't relaxed in other functionals.", "r²SCAN+rVV10": 33.4, "HSE06": 31.4}], "agreement": {"margin": 2.0, "all methods": {"on_each_member's_sign": {"agree": 2, "disagree": 0}, "on_each_pair's_order": {"agree": 1, "disagree": 0}}, "HSE06 against r²SCAN+rVV10": {"on_each_member's_sign": {"agree": 2, "disagree": 0}, "on_each_pair's_order": {"agree": 1, "disagree": 0}, "mean_difference": 4.05, "mean_absolute_difference_as_percent_of_the_mean_size": 13.7, "mean_absolute_difference_in_changes_between_members_as_percent_of_their_mean_size": 56.5}}}, {"quantity": "the polarisation that reverses by the tetragonal structure, in μC/cm²", "methods_and_checks": ["DFT, from structures that the learned potential PET-MAD proposed. Each semilocal functional has its own relaxations, and any other method is a single point on those of r²SCAN+rVV10. The nearest checks against measurements follow, for r²SCAN+rVV10. The polarisation by the tetragonal route, against spontaneous ones inferred from Y-doped HfO2 films: 12% off on 3 values (mark 20%). This met our marks. That polarisation, against √3 times the remanent one of (111) HfO2 films with Ce, Y or Zr: 2.1 times as large on 5 values (mark 20%); the changes are 46% off; 2 of 2 go the right way. This missed our marks. A remanent value counts only the part of a film that is polar and switches."], "members": [{"member": "Hf0.5Zr0.5O2", "r²SCAN+rVV10": 47.9, "r²SCAN": 46.3, "PBEsol": 48.9, "LDA": 50.6}, {"member": "HfO2", "r²SCAN+rVV10": 49.3, "r²SCAN": 47.5, "PBEsol": 49.7, "LDA": 51.9}, {"member": "ZrO2", "r²SCAN+rVV10": 48.1, "r²SCAN": 46.2, "PBEsol": 49.0, "LDA": 50.5}], "agreement": {"margin": 0.3, "all methods": {"on_each_member's_sign": {"agree": 3, "disagree": 0}, "on_each_pair's_order": {"agree": 2, "disagree": 0, "too_close_to_tell": 1}}, "r²SCAN against r²SCAN+rVV10": {"on_each_member's_sign": {"agree": 3, "disagree": 0}, "on_each_pair's_order": {"agree": 2, "disagree": 0, "too_close_to_tell": 1}, "mean_difference": -1.77, "mean_absolute_difference_as_percent_of_the_mean_size": 3.6, "mean_absolute_difference_in_changes_between_members_as_percent_of_their_mean_size": 21.4}, "PBEsol against r²SCAN+rVV10": {"on_each_member's_sign": {"agree": 3, "disagree": 0}, "on_each_pair's_order": {"agree": 2, "disagree": 0, "too_close_to_tell": 1}, "mean_difference": 0.767, "mean_absolute_difference_as_percent_of_the_mean_size": 1.6, "mean_absolute_difference_in_changes_between_members_as_percent_of_their_mean_size": 42.9}, "LDA against r²SCAN+rVV10": {"on_each_member's_sign": {"agree": 3, "disagree": 0}, "on_each_pair's_order": {"agree": 2, "disagree": 0, "too_close_to_tell": 1}, "mean_difference": 2.57, "mean_absolute_difference_as_percent_of_the_mean_size": 5.3, "mean_absolute_difference_in_changes_between_members_as_percent_of_their_mean_size": 21.4}}}, {"quantity": "the polarisation that reverses across the cation planes, in μC/cm²", "methods_and_checks": ["DFT, from structures that the learned potential PET-MAD proposed. Each semilocal functional has its own relaxations, and any other method is a single point on those of r²SCAN+rVV10. The nearest checks against measurements follow, for r²SCAN+rVV10. The polarisation by the tetragonal route, against spontaneous ones inferred from Y-doped HfO2 films: 12% off on 3 values (mark 20%). This met our marks. That polarisation, against √3 times the remanent one of (111) HfO2 films with Ce, Y or Zr: 2.1 times as large on 5 values (mark 20%); the changes are 46% off; 2 of 2 go the right way. This missed our marks. A remanent value counts only the part of a film that is polar and switches."], "members": [{"member": "Hf0.5Zr0.5O2", "r²SCAN+rVV10": 65.9, "r²SCAN": 67.1, "PBEsol": 65.7, "LDA": 65.9}, {"member": "HfO2", "r²SCAN+rVV10": 65.8, "r²SCAN": 67.1, "PBEsol": 65.7, "LDA": 65.4}, {"member": "ZrO2", "r²SCAN+rVV10": 64.4, "r²SCAN": 66.1, "PBEsol": 64.7, "LDA": 64.7}], "agreement": {"margin": 0.3, "all methods": {"on_each_member's_sign": {"agree": 3, "disagree": 0}, "on_each_pair's_order": {"agree": 2, "disagree": 0, "too_close_to_tell": 1}}, "r²SCAN against r²SCAN+rVV10": {"on_each_member's_sign": {"agree": 3, "disagree": 0}, "on_each_pair's_order": {"agree": 2, "disagree": 0, "too_close_to_tell": 1}, "mean_difference": 1.4, "mean_absolute_difference_as_percent_of_the_mean_size": 2.1, "mean_absolute_difference_in_changes_between_members_as_percent_of_their_mean_size": 33.3}, "PBEsol against r²SCAN+rVV10": {"on_each_member's_sign": {"agree": 3, "disagree": 0}, "on_each_pair's_order": {"agree": 2, "disagree": 0, "too_close_to_tell": 1}, "mean_difference": 0.0, "mean_absolute_difference_as_percent_of_the_mean_size": 0.3, "mean_absolute_difference_in_changes_between_members_as_percent_of_their_mean_size": 33.3}, "LDA against r²SCAN+rVV10": {"on_each_member's_sign": {"agree": 3, "disagree": 0}, "on_each_pair's_order": {"agree": 2, "disagree": 0, "too_close_to_tell": 1}, "mean_difference": -0.0333, "mean_absolute_difference_as_percent_of_the_mean_size": 0.4, "mean_absolute_difference_in_changes_between_members_as_percent_of_their_mean_size": 46.7}}}]}